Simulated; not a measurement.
{"formula": "PdAu5Zn8", "space_group": "I-4", "property": "electric field gradients and quadrupole couplings", "method": {"name": "r²SCAN", "program": "our DFT code", "known_error": "In our tests on 74 crystals, 83 quadrupole couplings of various elements lay typically 10% from the measured ones, and within 25% four times in five, though small ones can be far off."}, "notes": ["The gradients are for atoms at rest. Vzz is the tensor's principal value of largest size. A coupling is the size of eQVzz/h, for the isotope's tabulated quadrupole moment Q (Stone, IAEA, INDC(NDS)-0833, 2021). A site's number counts its element's sites in the structure's order. The gradients are calculated with harder PAW data than usual, which can change the gradients at elements other than Au by about a tenth.", "Spin–orbit coupling is left out, which can move the gradients at and beside Au. In our tests it moved some heavy elements' by next to nothing, and Bi's in Bi₂Se₃ by over half.", "The gradient at Pd is what is left of large parts that cancel. In our repeats of gradients over 0.3 × 10²¹ V/m² that passed our other checks, our DFT code's and VASP's sizes differed by over a quarter at 3 of 36 sites of Pd and 12 of 55 of Pt."], "caution": "Some of these results are doubtful; see the notes after them.", "structure": {"cell": {"a": 7.703, "c": 7.621}, "sites": [["Pd", "2a", 0, 0, 0], ["Au", "2c", 0, 0.5, 0.25], ["Au", "8g", 0.1202, 0.269, 0.6355], ["Zn", "8g", 0.0719, 0.1623, 0.3023], ["Zn", "8g", 0.0928, 0.3215, 0.9742]], "relaxed_in": "r²SCAN", "starting_structure": "a calculated one from the Alexandria database"}, "values": {"sites": {"Pd": {"Vzz_1e21_V_per_m2": -0.18, "asymmetry": 0.0, "isotope": "105Pd", "quadrupole_coupling_size_MHz": 2.82, "highest_NQR_line_MHz": 0.845}, "Zn1": {"Vzz_1e21_V_per_m2": -1.09, "asymmetry": 0.58, "isotope": "67Zn", "quadrupole_coupling_size_MHz": 3.23, "highest_NQR_line_MHz": 0.916}, "Zn2": {"Vzz_1e21_V_per_m2": 1.08, "asymmetry": 0.99, "isotope": "67Zn", "quadrupole_coupling_size_MHz": 3.17, "highest_NQR_line_MHz": 0.84}}}, "ground_state": {"method": "r²SCAN", "program": "our DFT code", "energy_above_hull_meV_per_atom": 84, "magnetic_order": "none"}, "notes_on_the_results": {"notes": ["At Au1, a coarser mesh of k-points changes the gradient by 5%.", "At Au2, a coarser mesh of k-points changes the gradient by 22%.", "By Löwdin's projections, Au1's d orbitals hold 9.79 electrons, and dxy + dx²−y² − (dxz + dyz)/2 − dz² is +0.01, with z along the axis of Vzz; Au2's d orbitals hold 9.78 electrons, and dxy + dx²−y² − (dxz + dyz)/2 − dz² is −0.01, with z along the axis of Vzz. These counts move charge from anions to cations, so they compare only between sites with like neighbours, and to about 0.03 electron. A positive imbalance makes Vzz more positive, but uneven p orbitals, which aren't counted, often outweigh it.", "At Pd, Zn1 and Zn2, a coarser mesh of k-points may change the gradient by up to a quarter, or by 0.04 × 10²¹ V/m² where it is small.", "Where the asymmetry is near 1, Vzz's sign and axis say little."]}, "run_times": {"this_property": ["Our DFT code, r²SCAN single point with electric field gradients, 2 runs (14 atoms, 800 eV cutoff): 56 s (500 k-points) and 2.2 min (864 k-points) on 16 vCPUs (Intel Xeon).", "Our DFT code, r²SCAN single point (14 atoms, 500 k-points): 34 s on 16 vCPUs (Intel Xeon).", "Together these used 59 vCPU-minutes."]}}